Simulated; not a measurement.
{"formula": "BiGaIr2S6", "space_group": "P2_1/m", "property": "point defect", "of": {"defect": "S vacancy", "site": ["S", "2e", 0.0499, 0.25, 0.7963]}, "method": {"name": "r²SCAN supercell at one k-point, searched from several starting structures in PBEsol, corrected for its size, and set against HSE06's band edges", "program": "VASP 6.6.1, with our DFT code for the band edges and the permittivity, and pydefect 0.10.1 for the correction", "known_error": "Seven anion vacancies' levels were 0.6 eV from measured ones on average; formation energies were 0.5 eV off for Schottky and Frenkel pairs, nearly all in halides, and a like calculation of neutral oxygen vacancies was 0.8 eV off."}, "caution": "Some of these results are doubtful; see the notes after them.", "values": {"host_band_gap_eV": 1.65, "stable_charges": [0, -2], "further_charges_may_be_stable": true, "transition_levels": [{"charges": "0/-2", "above_valence_band_eV": 0.9, "below_conduction_band_eV": 0.75}], "formation_energy_with_fermi_level_at_valence_band_top_eV": {"+1": 1.23, "0": 1.11, "-2": 2.91}, "formation_energy_with_fermi_level_in_mid_gap_eV": 1.11, "growth_for_these_energies": {"favours_the_defect": "most", "chemical_potentials_from_elements_at_0_K_eV": {"S": -0.78}, "in_equilibrium_with": ["the phases into which the crystal would decompose, in its place", "solid BiGa₂S₄ from the Materials Project", "solid BiIr₄S₈ (structure by analogy)", "solid BiIrS from the Materials Project", "solid Ga₃IrS₃ from our own calculations"]}, "opposite_growth": {"chemical_potentials_from_elements_at_0_K_eV": {"S": -0.27}, "in_equilibrium_with": ["the phases into which the crystal would decompose, in its place", "solid BiIr₄S₈ (structure by analogy)", "solid Bi₂S₃ from the Materials Project", "solid IrS₂ from the Materials Project"], "adds_to_formation_energy_eV": 0.52}}, "structure": {"cell": {"a": 10.56, "b": 3.683, "c": 11.565, "beta": 116.24}, "sites": [["Bi", "2e", 0.0995, 0.25, 0.372], ["Ga", "2e", 0.6623, 0.25, 0.9211], ["Ir", "2e", 0.2516, 0.25, 0.7526], ["Ir", "2e", 0.4572, 0.25, 0.3532], ["S", "2e", 0.0499, 0.25, 0.7963], ["S", "2e", 0.2537, 0.25, 0.1446], ["S", "2e", 0.4587, 0.25, 0.7228], ["S", "2e", 0.6322, 0.25, 0.5699], ["S", "2e", 0.6399, 0.25, 0.107], ["S", "2e", 0.8554, 0.25, 0.3917]], "relaxed_in": "r²SCAN", "starting_structure": "a calculated one from the Open Quantum Materials Database"}, "ground_state": {"method": "r²SCAN", "program": "our DFT code", "energy_above_hull_meV_per_atom": 28, "magnetic_order": "none"}, "notes_on_the_results": {"notes": ["Charges from +2 to −4 were calculated, in a supercell of 60 atoms whose images lie 10.6 Å apart. There, at one mean-value k-point, away from Γ, VASP relaxed 22 defect structures with PBEsol, and then, with r²SCAN, the best at each charge that the defect held. A relaxation stops, often at its first step in the second functional, once it is predicted to gain under 4 meV more in the first or 8 meV in the second, and that gain is counted. One that runs out of steps may have up to 50 meV left. The size correction (after Kumagai and Oba) uses a static permittivity of 13 to 26 by axis. Of three sites it is on the one that is lowest at a charge of +2, by 1.07 and 1.74 eV in PBEsol. Its other charges were started only there, and on another site its levels may differ. Of the six sites that S has, only three were calculated.", "Aligned by the mean electrostatic potential, HSE06's valence-band top lies 0.45 eV below r²SCAN's, and its conduction-band bottom 0.24 eV above r²SCAN's, whose gap is 0.96 eV with the supercell's settings. These values leave out spin–orbit coupling, which narrows the ground state's gap by 0.07 eV. Unless it is said below, a deep level stays put while those edges move, so its depth changes by that edge's shift.", "The level (0/−2) takes more than one electron at once (negative U), and there the charge −1 lies 0.60 eV higher. No positive state was found to be stable in the gap (though the crossing (+1/0) lies only 0.12 eV inside the valence band).", "At a charge of 0, one Bi atom nearby moves 1.0 Å towards the site, and then has 2 S at 2.59 to 2.70 Å and 1 Ir at 2.91 Å. At a charge of −2, one Bi atom nearby moves 2.2 Å, into the empty site, and then has 1 Ir at 2.75 Å, 2 S at 2.90 to 2.99 Å and 1 Bi at 3.04 Å. At a charge of −3, with one unpaired electron and 63% of the atoms' spin on one Bi, one Bi atom nearby moves 2.4 Å, into the empty site, and then has 1 Ir at 2.77 Å, 1 Bi at 2.99 Å and 2 S at 3.23 to 3.26 Å.", "These energies put the crystal 28 meV per atom above its competing phases of other formulas, which is within the functional's error, so it is taken as level with them, which narrows the chemical potentials' range or fixes them.", "At a charge of −3 the defect has more electrons than its kind usually holds. The extra electrons may be trapped on the host's atoms beside it, and no run shows whether they would be lower if trapped far away.", "A charge more negative than −2 would be unusual for this defect, and isn't counted. The charge +1 would be stable if its energy weren't taken to move with the valence-band top from r²SCAN to HSE06. In our runs HSE06 gave about two thirds of such defects a positive charge, so any level near that band may be wrong, and +1 may be stable. Whether a charge more negative than −2 is stable isn't known, since that turns on an energy that this method can't give.", "These numbers aren't settled, and are only for information. With the Fermi level at the valence-band top, the formation energy came out at 2.61 eV at a charge of −1, 4.55 eV at −3 and 7.12 eV at −4. Counted from the valence-band top, the runs put the level (−2/−3) at 1.64 eV.", "With the Fermi level less than 0.19 eV below the conduction-band bottom its energy is below zero, so it would form until it had pushed the Fermi level back.", "At a charge of +1, where it isn't stable, the last carriers may be the band's own, which only so small a cell holds near the defect. At a charge of −2 and −3 it has in effect become Bi on S's site beside a vacancy of Bi. No barrier to that change was calculated, so a plain vacancy may persist, with other levels. Only the nearest neighbours are listed, so longer bonds may be left out.", "The remaining notes are on the crystal's structure and ground state.", "Spin–orbit coupling narrows the gap in r²SCAN little, if at all. In our tests on such compounds of Pb, Bi or Po, that gap was typically 20 to 30% narrower than HSE06's, which may itself be too wide."]}, "run_times": {"this_property": ["Our DFT code, r²SCAN single point (20 atoms, 24 k-points): 22 s on 4 vCPUs (AMD EPYC).", "Our DFT code, r²SCAN single point (20 atoms, 100 k-points): 16 s on 16 vCPUs (AMD EPYC).", "Our DFT code, HSE06 single point with band energies (20 atoms, 48 k-points, bands at 4 k-points): 3.1 min on 32 vCPUs (AMD EPYC).", "Our DFT code, r²SCAN single point with band energies (20 atoms, 70 k-points, bands at 4 k-points): 10 s on 16 vCPUs (AMD EPYC).", "Our DFT code, r²SCAN DFPT Γ-point phonons, permittivity and Born charges with their ground state (20 atoms, 70 k-points, further k-points of its own for the field's response): 3.5 min on 16 vCPUs (AMD EPYC).", "pydefect, finite-size charge corrections, 23 runs: 2 to 3 s each on 4 vCPUs, summing to 61 s.", "Its runs, timed or not, include those on the perfect crystal, and any on an element, but not those behind its hull of competing phases."]}}